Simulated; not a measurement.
{"formula": "Ti4C2P", "space_group": "Cmcm", "property": "plasma frequency and Fermi velocity", "method": {"name": "r²SCAN", "program": "The DFT code and BoltzTraP2 26.3.1", "known_error": "In our tests on 28 metals, its plasma frequencies missed the measured ones by 13% in the median and were mostly too high, most of all in the magnets Fe and FeSn, at 1.7 and 2.6 times the measured."}, "notes": ["BoltzTraP2 interpolated the bands from 574 irreducible k-points. The sums over the Fermi surface are at 300 K, without spin–orbit coupling. The plasma frequency is Drude's, unscreened. All electrons are taken to have one mean free path λ, which isn't calculated. Correlations that make electrons heavier are left out."], "values": {"plasma_frequency_eV": 2.74, "rms_fermi_velocity_1e5_m_per_s": 3.1, "resistivity_times_mean_free_path_1e-16_ohm_m2": 21.6, "lowest_plasma_frequency_eV": 2.29, "highest_plasma_frequency_eV": 3.31, "resistivity_times_mean_free_path_along_best_axis_1e-16_ohm_m2": 15.0, "resistivity_times_mean_free_path_along_worst_axis_1e-16_ohm_m2": 33.2}, "structure": {"cell": {"a": 3.187, "b": 10.205, "c": 10.671}, "sites": [["Ti", "4a", 0, 0, 0], ["Ti", "4c", 0, 0.4299, 0.25], ["Ti", "8f", 0, 0.2647, 0.6089], ["C", "8f", 0, 0.3646, 0.0624], ["P", "4c", 0, 0.1081, 0.25]], "relaxed_in": "r²SCAN", "starting_structure": "a calculated one from the Alexandria database"}, "ground_state": {"method": "r²SCAN", "program": "dft", "energy_above_hull_meV_per_atom": 29, "magnetic_order": "none"}, "notes_on_the_results": {"notes": ["The plasma frequency is 3.31 eV along a, 2.52 along b and 2.29 along c, with a root mean square of 2.74. On their own k-mesh, these sums have 0.37 states per eV and atom at the Fermi level.", "The resistivity times λ is 15.0 × 10⁻¹⁶ Ω m² along a, 23.7 along b and 33.2 along c, with a harmonic mean of 21.6."]}, "run_times": {"this_property": ["r²SCAN single point with band energies, 5 runs (14 atoms, 288 k-points): from 8 s (bands at 96 k-points) to 23 s (bands at 320 k-points) on 16 vCPUs (AMD EPYC), summing to 84 s.", "BoltzTraP2, band interpolation and Boltzmann transport, 3 runs (14 atoms, 6 bands): from 4 s (96 irreducible k-points) to 5 s (574 irreducible k-points) on 4 vCPUs (AMD EPYC), summing to 13 s.", "Together these used 23 vCPU-minutes."]}}